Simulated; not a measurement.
{"formula": "Y12Ni5Bi", "space_group": "Immm", "property": "electric field gradients and quadrupole couplings", "method": {"name": "r²SCAN", "program": "our DFT code", "known_error": "In our tests on 74 crystals, none a known magnet or with a U, 83 quadrupole couplings lay typically 10% from the measured ones, but small ones can be far off, and in four salts with nearly degenerate d orbitals Fe's Mössbauer splittings were mostly 1.6 to 3 times too large."}, "notes": ["The gradients are for atoms at rest. Vzz is the tensor's principal value of largest size. A coupling is the size of eQVzz/h, for the isotope's tabulated quadrupole moment Q (Stone, IAEA, INDC(NDS)-0833, 2021, and for Bi arXiv:2503.19488). A site's number counts its element's sites in the structure's order. The gradients are calculated with harder PAW data than usual, which can change the gradients at elements other than Bi by about a tenth.", "Spin–orbit coupling is left out, which can move the gradients at and beside Bi. In our tests it moved some heavy elements' by next to nothing, and Bi's in Bi₂Se₃ by over half.", "The gradients are those of the magnetic state, whose order, uneven filling of the orbitals or slight distortion can give a site a gradient or an asymmetry that the structure's symmetry forbids. Where it makes a site's atoms differ, the largest is given. An NQR line leaves out the hyperfine field of that order, which would split it."], "caution": "Some of these results are doubtful; see the notes after them.", "structure": {"cell": {"a": 9.41, "b": 9.713, "c": 9.944}, "sites": [["Y", "8l", 0, 0.1944, 0.2021], ["Y", "8m", 0.3076, 0, 0.3214], ["Y", "8n", 0.2982, 0.1788, 0], ["Ni", "2a", 0, 0, 0], ["Ni", "4g", 0, 0.3698, 0], ["Ni", "4j", 0.5, 0, 0.1247], ["Bi", "2c", 0.5, 0.5, 0]], "relaxed_in": "r²SCAN", "starting_structure": "a calculated one from the Alexandria database"}, "values": {"sites": {"Y1": {"Vzz_1e21_V_per_m2": -4.81, "asymmetry": 0.22}, "Y2": {"Vzz_1e21_V_per_m2": 2.03, "asymmetry": 0.38}, "Y3": {"Vzz_1e21_V_per_m2": -7.19, "asymmetry": 0.62}, "Ni1": {"Vzz_1e21_V_per_m2": -5.91, "asymmetry": 0.28, "isotope": "61Ni", "quadrupole_coupling_size_MHz": 23.1, "highest_NQR_line_MHz": 11.7}, "Ni2": {"Vzz_1e21_V_per_m2": 8.87, "asymmetry": 0.58, "isotope": "61Ni", "quadrupole_coupling_size_MHz": 34.7, "highest_NQR_line_MHz": 18.3}, "Ni3": {"Vzz_1e21_V_per_m2": 7.66, "asymmetry": 0.88, "isotope": "61Ni", "quadrupole_coupling_size_MHz": 30.0, "highest_NQR_line_MHz": 16.8}, "Bi": {"Vzz_1e21_V_per_m2": 12.7, "asymmetry": 0.65, "Vzz_axis": "along b", "isotope": "209Bi", "quadrupole_coupling_size_MHz": 130, "highest_NQR_line_MHz": 20.9}}}, "ground_state": {"method": "r²SCAN", "program": "our DFT code", "energy_above_hull_meV_per_atom": 1, "magnetic_order": "ferromagnetic", "kind_of_order_is_decided_in_this_method": false}, "notes_on_the_results": {"notes": ["By Löwdin's projections, Bi's p orbital along the axis of Vzz holds 1.32 electrons, and the two across it 1.32 each on average. These counts move charge from anions to cations, so they compare only between sites with like neighbours, and to about 0.03 electron. In our tests an imbalance of under 0.2 electron followed the gradient poorly.", "The gradient at Ni1, Ni2 and Ni3 is less sure than the known error says. In our repeats of gradients over 0.3 × 10²¹ V/m² that passed our other checks, our DFT code's and VASP's sizes differed by over a quarter at 17 of 48 sites of Ni and 12 of 44 of Ir, against 4% of all others.", "At Y1, Y2, Y3, Ni1, Ni2 and Ni3, a coarser mesh of k-points may change the gradient by up to a quarter, or by 0.04 × 10²¹ V/m² where it is small.", "Where the asymmetry is near 1, Vzz's sign and axis say little.", "The remaining notes are on the crystal's structure and ground state.", "The magnetic order is undecided, since the lowest states are too close to rank with confidence. DFT often gives a metal weak moments that the real one lacks, so this one's may not be real."]}, "run_times": {"this_property": ["Our DFT code, r²SCAN single point with electric field gradients, 2 runs (18 atoms, spin-polarised, 800 eV cutoff): 5.4 min (192 k-points) and 11 min (500 k-points) on 16 vCPUs (AMD EPYC).", "Our DFT code, r²SCAN single point (18 atoms, 192 k-points, spin-polarised): 2.2 min on 16 vCPUs (AMD EPYC).", "Together these used 5.0 vCPU-hours."]}}